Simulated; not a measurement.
{"subject": "A step of wet etching: the Si–O bond of Si(OSiH₃)(OH)₂–OSiH₃, attacked in water by H₃O⁺ (hydrolysis), with 3 further water molecules", "context": "The cluster is a free molecule that stands for one site of SiO₂, with no lattice to hold it. The etchant is met in acid baths. Clusters and etchants are crossed systematically, so this needn't be a workable etch, and one step's rate isn't a film's etch rate.", "cluster_smiles": "O[Si:1](O)(O[SiH3])[O:2][SiH3]", "etchant_smiles": "[OH3+:3]", "numbered_atoms": "1 is the centre, 2 leaves it, and 3 or an atom like it attacks. Protons on N, O, S and halogens are free to move, so the names are of the starting forms.", "total_charge": 1, "method": {"search": "A learned potential (OrbMol-v2), with a correction for the solvent that we fitted to DFT, searched at random for the complexes, intermediates and saddles, with protons passing directly or by way of the other molecules. It kept only paths on which the named etchant breaks the named bond, though a water may bind the centre too, and which leave the cluster's other bonds whole. So an attack by another of the molecules, on another bond or on a capping group may be faster. Most of that search ran on a quicker network that we taught to copy the potential, which then refined the lowest. All structures are closed shells, so no path by way of radicals, or of the solid's own electrons and holes, was searched.", "structures_and_vibrations": "B3LYP-D4 in PySCF, in a C-PCM continuum of water with SMD's radii (but at least 2 Å for metals), then converged the lowest candidates, followed each saddle downhill to both its ends by relaxations in short steps, and gave the vibrations, by differences of its forces. Its basis is def2-SVP on H to F, and def2-TZVP on heavier atoms without the main groups' f functions, with diffuse functions on N, chalcogens and halogens. Every structure, vibration and energy here is from DFT or beyond. ", "energies": "Final energies are single points by PySCF, in the def2-TZVPD basis with density fitting, in SMD's continuum of water at 25 °C, with SMD18's radii for Br and I and at least 2 Å for each metal. Elements past Kr have def2's scalar-relativistic core potentials, and there is no other relativity, no spin–orbit coupling and no counterpoise correction. The second continuum is C-PCM, with 1.2 times the van der Waals radii (1.32 Å for H, and at least 2.4 Å for metals) and no surface tensions. The values in a vacuum are on the same structures. There most ions with two or more negative charges don't bind their last electrons, which only the basis holds in. CCSD(T) is a composite estimate of its basis limit in a vacuum, with ωB97M-V's solvation energy added: Hartree–Fock in quadruple zeta, MP2's correlation extrapolated from triple and quadruple zeta (both by PySCF), and Psi4's DLPNO-CCSD(T) less its local MP2 in triple zeta, with its normal cut-offs, but for a tight one on pairs and looser ones on triples. The bases are jun-cc-pV(n+d)Z for H, B to F and Al to Cl, cc-pwCVnZ for the d block, and aug-cc-pwCVnZ less its highest diffuse shell for the heavier p block, with core potentials from Cu on. The d block's outer cores and the heavier p block's d shells are correlated, and other cores are frozen. On 14 small reactions of ours, the local approximation was 0.014 eV (0.6% of their mean size) from canonical CCSD(T) on average, and at most 0.04 eV (3%), and bound every complex a little too weakly.", "charges_and_bond_orders": "Charges, Wiberg's bond orders (both in intrinsic atomic orbitals) and frontier levels are ωB97M-V's in SMD. Atoms are numbered by their lines in that point's own structure, and angles are in degrees.", "free_energies": "A free energy adds to each method's energy the zero-point and thermal terms of a rigid rotor and harmonic oscillator, with Grimme's free-rotor entropy for soft modes, at 1 mol/L. Each state is the lowest arrangement that was found for it, with no symmetry number or entropy of conformers, so values are for one bond. Changes of conformer and of hydrogen bonds, the moves of protons away from an intermediate's centre or within the reactants' and products' complexes, and a metal's uptake of water are all taken to be fast.", "barriers_and_rates": "The barrier is the largest rise in free energy along the path, from the separate reactants, their complex, or any intermediate that is reached before that rise's top. B3LYP-D4, with estimated thermal terms, judges which minima off the path are so reached. But where such a minimum seemed deep enough to raise the barrier, and its way in lay within about 30 kJ/mol of that top, ωB97M-V at 25 °C settles it for all methods. Every method's barrier is along the path that is lowest by ωB97M-V, which needn't be its own lowest. Rates are Eyring's, with no tunnelling or recrossing. The continuum is that of pure water at 25 °C at every temperature, which is a rough stand-in for a hot or concentrated bath, and its own entropy is counted in the energy. Bringing molecules together costs a gas's entropy here, so a barrier from the separate reactants probably grows too fast with temperature, by roughly 15 kJ/mol in 100 K, and these rates give no reliable activation energy."}, "known_errors": "These calculations missed their check against measurements, in every method. On 31 measured rates of molecules in water, ωB97M-V's barriers are 13 kJ/mol (17%) off on average, which is over a hundredfold in rate. It orders 49 of 53 clearly different pairs of molecules' rates rightly, but its differences are about as far off as the measured ones are large. Against 19 etch rates of Si, Ge and their compounds, each taken as one site's barrier, it's 27 kJ/mol (30%) off, and orders only 16 of 21 clear pairs rightly, so it doesn't predict selectivities. Its 22 activation energies are 30 kJ/mol (51%) too low on average. No molecule tested an oxidation, fluoride's attack on Si, or any bond of Si or Ge but Si–O, and nothing tested HfO₂, ZrO₂, a low-k film or any III–V compound but AlN. For Si–O bonds, ωB97M-V's barriers are 13 kJ/mol (19%) too high on average for four methylsiloxanes with H₃O⁺ and OH⁻, but 30 (30%) too low against six etch rates of silica. H₃O⁺ has to stay beside the bond, and one of its own few waters attacks, so its barrier is probably higher than in a bath. Water's own path also runs in such a bath, so a barrier above water's doesn't mean that this etchant slows the step. In our own tests, three new searches in place of the one, with an earlier and less thorough way of following them up, moved 102 barriers by 4 kJ/mol (6%) on average, 13 of them by over 10, and by at most 26. Converging and vibrating the structures again in a triple-zeta basis on every atom moved 21 smaller cases' barriers by 1.2 kJ/mol (1.4%) on average, and by at most 4. The forces leave out the grid's response. Adding it, on a finer grid, moved 34 structures' free energies by 0.3 kJ/mol on average (0.4% of a typical barrier), and by at most 3.", "separate_reactants": {"about": "The zero of every level is the cluster alone at 1 mol/L, and the etchant together with its waters at 1 mol/L, each in the continuum.", "cluster": {"centre": "Si2", "centre's_charge": 1.96, "centre's_neighbours": [{"atoms": "Si2–O6", "group": "O(Si), which leaves", "length_ang": 1.619, "bond_order": 0.73, "charge": -1.02, "hydrogen_bonds_accepted": 0}, {"atoms": "Si2–O1", "group": "OH", "length_ang": 1.633, "bond_order": 0.76, "charge": -0.91, "hydrogen_bonds_accepted": 0, "angle_from_the_leaving_atom": 105}, {"atoms": "Si2–O3", "group": "OH", "length_ang": 1.636, "bond_order": 0.75, "charge": -0.91, "hydrogen_bonds_accepted": 0, "angle_from_the_leaving_atom": 112}, {"atoms": "Si2–O4", "group": "O(Si)", "length_ang": 1.619, "bond_order": 0.72, "charge": -1.02, "hydrogen_bonds_accepted": 0, "angle_from_the_leaving_atom": 111}], "highest_filled_eV": -11.099, "lowest_empty_eV": 0.637, "imaginary_modes_counted_as_real_per_cm": ["16i"]}, "etchant_with_its_waters": {"molecules": "H₃O⁺ + 3 H₂O", "highest_filled_eV": -12.24, "imaginary_modes_counted_as_real_per_cm": ["30i"]}}, "mechanism": "associative: the centre takes a new group, and the bond breaks afterwards", "lowest_path_found": [{"point": "the reactants' complex", "molecules": "Si₃H₈O₄ + H₃O⁺ + 3 H₂O", "energy_without_thermal_terms_by_ωB97M-V_kJ_per_mol": -37.8, "centre": "Si2", "centre's_charge": 1.95, "centre's_neighbours": [{"atoms": "Si2–O6", "group": "O(Si), which leaves", "length_ang": 1.638, "bond_order": 0.69, "charge": -1.01, "hydrogen_bonds_accepted": 1}, {"atoms": "Si2–O1", "group": "OH", "length_ang": 1.617, "bond_order": 0.8, "charge": -0.92, "hydrogen_bonds_accepted": 0, "angle_from_the_leaving_atom": 111}, {"atoms": "Si2–O3", "group": "OH", "length_ang": 1.643, "bond_order": 0.72, "charge": -0.88, "hydrogen_bonds_accepted": 1, "angle_from_the_leaving_atom": 104}, {"atoms": "Si2–O4", "group": "O(Si)", "length_ang": 1.614, "bond_order": 0.74, "charge": -1.01, "hydrogen_bonds_accepted": 0, "angle_from_the_leaving_atom": 110}], "imaginary_modes_counted_as_real_per_cm": ["7i"]}, {"point": "saddle 1", "what": "Between the two ends of its descents, Si2–O11 forms.", "unstable_mode_per_cm": "114i", "that_mode_mostly_changes": ["Si2–O11"], "free_energy_at_25_C_kJ_per_mol": {"ωB97M-V": 81.6, "PBE0-D3(BJ)": 85.5, "r²SCAN-D4": 80.6, "LC-ωPBE-D3(BJ)": 86.6, "CCSD(T)": 87.6, "ωB97M-V in C-PCM": 90.3}, "energy_without_thermal_terms_by_ωB97M-V_kJ_per_mol": 8.0, "centre": "Si2", "centre's_charge": 1.91, "centre's_neighbours": [{"atoms": "Si2–O6", "group": "O(Si), which leaves", "length_ang": 1.665, "bond_order": 0.65, "charge": -1.03, "hydrogen_bonds_accepted": 0}, {"atoms": "Si2–O1", "group": "OH", "length_ang": 1.678, "bond_order": 0.66, "charge": -0.84, "hydrogen_bonds_accepted": 1, "angle_from_the_leaving_atom": 98}, {"atoms": "Si2–O3", "group": "OH", "length_ang": 1.641, "bond_order": 0.76, "charge": -0.9, "hydrogen_bonds_accepted": 0, "angle_from_the_leaving_atom": 99}, {"atoms": "Si2–O4", "group": "O(Si)", "length_ang": 1.635, "bond_order": 0.71, "charge": -1.02, "hydrogen_bonds_accepted": 0, "angle_from_the_leaving_atom": 102}, {"atoms": "Si2–O11", "group": "OH₂", "length_ang": 2.265, "bond_order": 0.22, "charge": -0.74, "hydrogen_bonds_accepted": 0, "angle_from_the_leaving_atom": 178}]}, {"point": "intermediate 1", "what": "an adduct", "molecules": "Si₃H₁₀O₅ + H₃O⁺ + 2 H₂O", "free_energy_at_25_C_kJ_per_mol": {"ωB97M-V": 81.1, "PBE0-D3(BJ)": 83.4, "r²SCAN-D4": 78.0, "LC-ωPBE-D3(BJ)": 83.7, "CCSD(T)": 87.1, "ωB97M-V in C-PCM": 90.4}, "energy_without_thermal_terms_by_ωB97M-V_kJ_per_mol": 2.9, "centre": "Si2", "centre's_charge": 1.89, "centre's_neighbours": [{"atoms": "Si2–O6", "group": "O(Si), which leaves", "length_ang": 1.699, "bond_order": 0.61, "charge": -1.03, "hydrogen_bonds_accepted": 0}, {"atoms": "Si2–O1", "group": "OH", "length_ang": 1.698, "bond_order": 0.63, "charge": -0.83, "hydrogen_bonds_accepted": 1, "angle_from_the_leaving_atom": 94}, {"atoms": "Si2–O3", "group": "OH", "length_ang": 1.656, "bond_order": 0.74, "charge": -0.9, "hydrogen_bonds_accepted": 0, "angle_from_the_leaving_atom": 95}, {"atoms": "Si2–O4", "group": "O(Si)", "length_ang": 1.652, "bond_order": 0.68, "charge": -1.02, "hydrogen_bonds_accepted": 0, "angle_from_the_leaving_atom": 97}, {"atoms": "Si2–O11", "group": "OH₂", "length_ang": 1.977, "bond_order": 0.36, "charge": -0.71, "hydrogen_bonds_accepted": 0, "angle_from_the_leaving_atom": 178}]}, {"point": "saddle 2", "what": "Between the two ends of its descents, H24 moves from O9 to O6.", "unstable_mode_per_cm": "520i", "that_mode_mostly_changes": ["O9–H24", "O6–H24"], "free_energy_at_25_C_kJ_per_mol": {"ωB97M-V": 86.8, "PBE0-D3(BJ)": 87.3, "r²SCAN-D4": 82.5, "LC-ωPBE-D3(BJ)": 86.7, "CCSD(T)": 93.7, "ωB97M-V in C-PCM": 90.9}, "energy_without_thermal_terms_by_ωB97M-V_kJ_per_mol": 14.4, "centre": "Si2", "centre's_charge": 1.89, "centre's_neighbours": [{"atoms": "Si2–O6", "group": "OH(Si), which leaves", "length_ang": 1.818, "bond_order": 0.47, "charge": -0.9, "hydrogen_bonds_accepted": 0}, {"atoms": "Si2–O1", "group": "OH", "length_ang": 1.655, "bond_order": 0.73, "charge": -0.91, "hydrogen_bonds_accepted": 0, "angle_from_the_leaving_atom": 93}, {"atoms": "Si2–O3", "group": "OH", "length_ang": 1.643, "bond_order": 0.76, "charge": -0.92, "hydrogen_bonds_accepted": 0, "angle_from_the_leaving_atom": 95}, {"atoms": "Si2–O4", "group": "O(Si)", "length_ang": 1.645, "bond_order": 0.67, "charge": -1.02, "hydrogen_bonds_accepted": 0, "angle_from_the_leaving_atom": 90}, {"atoms": "Si2–O11", "group": "OH₂", "length_ang": 1.918, "bond_order": 0.38, "charge": -0.69, "hydrogen_bonds_accepted": 0, "angle_from_the_leaving_atom": 177}], "other_changing_bonds": [{"atoms": "O6–H24", "length_ang": 1.202, "bond_order": 0.42}, {"atoms": "O9–H24", "length_ang": 1.214, "bond_order": 0.41}]}, {"point": "intermediate 2", "what": "an adduct", "molecules": "Si₃H₁₁O₅⁺ + 3 H₂O", "free_energy_at_25_C_kJ_per_mol": {"ωB97M-V": 77.7, "PBE0-D3(BJ)": 79.6, "r²SCAN-D4": 78.5, "LC-ωPBE-D3(BJ)": 76.5, "CCSD(T)": 82.5, "ωB97M-V in C-PCM": 80.2}, "energy_without_thermal_terms_by_ωB97M-V_kJ_per_mol": 8.8, "centre": "Si2", "centre's_charge": 1.89, "centre's_neighbours": [{"atoms": "Si2–O6", "group": "OH(Si), which leaves", "length_ang": 1.934, "bond_order": 0.38, "charge": -0.84, "hydrogen_bonds_accepted": 0}, {"atoms": "Si2–O1", "group": "OH", "length_ang": 1.648, "bond_order": 0.75, "charge": -0.9, "hydrogen_bonds_accepted": 0, "angle_from_the_leaving_atom": 90}, {"atoms": "Si2–O3", "group": "OH", "length_ang": 1.648, "bond_order": 0.75, "charge": -0.9, "hydrogen_bonds_accepted": 0, "angle_from_the_leaving_atom": 90}, {"atoms": "Si2–O4", "group": "O(Si)", "length_ang": 1.642, "bond_order": 0.68, "charge": -1.01, "hydrogen_bonds_accepted": 0, "angle_from_the_leaving_atom": 86}, {"atoms": "Si2–O11", "group": "OH₂", "length_ang": 1.802, "bond_order": 0.47, "charge": -0.71, "hydrogen_bonds_accepted": 0, "angle_from_the_leaving_atom": 178}], "imaginary_modes_counted_as_real_per_cm": ["57i"]}, {"point": "saddle 3", "what": "Between the two ends of its descents, Si2–O6 breaks and H26 moves from O10 to O11.", "unstable_mode_per_cm": "465i", "that_mode_mostly_changes": ["O11–H26", "O10–H26"], "free_energy_at_25_C_kJ_per_mol": {"ωB97M-V": 85.9, "PBE0-D3(BJ)": 83.4, "r²SCAN-D4": 79.9, "LC-ωPBE-D3(BJ)": 83.9, "CCSD(T)": 93.4, "ωB97M-V in C-PCM": 87.1}, "energy_without_thermal_terms_by_ωB97M-V_kJ_per_mol": 19.2, "centre": "Si2", "centre's_charge": 1.9, "centre's_neighbours": [{"atoms": "Si2–O6", "group": "OH(Si), which leaves", "length_ang": 1.97, "bond_order": 0.35, "charge": -0.84, "hydrogen_bonds_accepted": 0}, {"atoms": "Si2–O1", "group": "OH", "length_ang": 1.658, "bond_order": 0.72, "charge": -0.87, "hydrogen_bonds_accepted": 1, "angle_from_the_leaving_atom": 88}, {"atoms": "Si2–O3", "group": "OH", "length_ang": 1.649, "bond_order": 0.75, "charge": -0.9, "hydrogen_bonds_accepted": 0, "angle_from_the_leaving_atom": 89}, {"atoms": "Si2–O4", "group": "O(Si)", "length_ang": 1.644, "bond_order": 0.68, "charge": -1.01, "hydrogen_bonds_accepted": 0, "angle_from_the_leaving_atom": 84}, {"atoms": "Si2–O10", "group": "OH₂", "length_ang": 1.768, "bond_order": 0.52, "charge": -0.77, "hydrogen_bonds_accepted": 0, "angle_from_the_leaving_atom": 179}], "other_changing_bonds": [{"atoms": "O10–H26", "length_ang": 1.2, "bond_order": 0.42}, {"atoms": "O11–H26", "length_ang": 1.21, "bond_order": 0.41}], "other_imaginary_modes_counted_as_real_per_cm": ["28i"]}, {"point": "the products' complex", "molecules": "Si₂H₆O₄ + SiH₄O + H₃O⁺ + 2 H₂O", "energy_without_thermal_terms_by_ωB97M-V_kJ_per_mol": -19.4, "centre": "Si2", "centre's_charge": 1.97, "centre's_neighbours": [{"atoms": "Si2–O6", "group": "OH(Si), which leaves", "length_ang": 3.62, "bond_order": 0, "charge": -0.88, "hydrogen_bonds_accepted": 1}, {"atoms": "Si2–O1", "group": "OH", "length_ang": 1.627, "bond_order": 0.78, "charge": -0.91, "hydrogen_bonds_accepted": 0}, {"atoms": "Si2–O3", "group": "OH", "length_ang": 1.646, "bond_order": 0.7, "charge": -0.87, "hydrogen_bonds_accepted": 1}, {"atoms": "Si2–O4", "group": "O(Si)", "length_ang": 1.612, "bond_order": 0.74, "charge": -1.02, "hydrogen_bonds_accepted": 0}, {"atoms": "Si2–O9", "group": "OH", "length_ang": 1.633, "bond_order": 0.73, "charge": -0.89, "hydrogen_bonds_accepted": 1}]}], "barrier": {"range_over_the_methods_kJ_per_mol": 11.2, "that_range_as_percent_of_ωB97M-V's_barrier": 13, "by_ωB97M-V_it_runs": "from the separate reactants to saddle 2", "its_parts_by_ωB97M-V_kJ_per_mol": {"energy_in_a_vacuum": -17.6, "the_continuum": 32.1, "zero_point_energy": 8.4, "thermal_enthalpy": -6.1, "minus_T_times_entropy": 70.0}, "the_same_rise_by_the_structures'_B3LYP-D4_kJ_per_mol": 96.6}, "rates": [{"celsius": 25, "barrier_by_ωB97M-V_kJ_per_mol": 86.8, "log10_of_the_rate_per_second_with_1_mol_per_L_of_etchant": {"ωB97M-V": -2.4, "PBE0-D3(BJ)": -2.5, "r²SCAN-D4": -1.7, "LC-ωPBE-D3(BJ)": -2.4, "CCSD(T)": -3.6, "ωB97M-V in C-PCM": -3.1}, "log10_of_the_dilute_rate_constant_from_the_separate_reactants_by_ωB97M-V_L_per_mol_s": -2.4}, {"celsius": 80, "barrier_by_ωB97M-V_kJ_per_mol": 98.9, "log10_of_the_rate_per_second_with_1_mol_per_L_of_etchant": {"ωB97M-V": -1.8, "PBE0-D3(BJ)": -1.8, "r²SCAN-D4": -1.1, "LC-ωPBE-D3(BJ)": -1.7, "CCSD(T)": -2.8, "ωB97M-V in C-PCM": -2.4}}, {"celsius": 160, "barrier_by_ωB97M-V_kJ_per_mol": 116.1, "log10_of_the_rate_per_second_with_1_mol_per_L_of_etchant": {"ωB97M-V": -1.0, "PBE0-D3(BJ)": -1.1, "r²SCAN-D4": -0.5, "LC-ωPBE-D3(BJ)": -1.0, "CCSD(T)": -1.9, "ωB97M-V in C-PCM": -1.5}}], "another_path": {"mechanism": "associative: the centre takes a new group, and the bond breaks afterwards", "points": ["the reactants' complex", {"point": "saddle 4", "what": "Between the two ends of its descents, Si2–O11 forms and H24 moves from O9 to O6.", "unstable_mode_per_cm": "504i", "that_mode_mostly_changes": ["O9–H24", "O6–H24"], "free_energy_at_25_C_kJ_per_mol": {"ωB97M-V": 88.1, "PBE0-D3(BJ)": 88.7, "r²SCAN-D4": 83.7, "LC-ωPBE-D3(BJ)": 87.8, "CCSD(T)": 95.6, "ωB97M-V in C-PCM": 91.4}, "energy_without_thermal_terms_by_ωB97M-V_kJ_per_mol": 18.6, "centre": "Si2", "centre's_charge": 1.89, "centre's_neighbours": [{"atoms": "Si2–O6", "group": "OH(Si), which leaves", "length_ang": 1.801, "bond_order": 0.48, "charge": -0.9, "hydrogen_bonds_accepted": 0}, {"atoms": "Si2–O1", "group": "OH", "length_ang": 1.65, "bond_order": 0.74, "charge": -0.91, "hydrogen_bonds_accepted": 0, "angle_from_the_leaving_atom": 91}, {"atoms": "Si2–O3", "group": "OH", "length_ang": 1.64, "bond_order": 0.76, "charge": -0.92, "hydrogen_bonds_accepted": 0, "angle_from_the_leaving_atom": 96}, {"atoms": "Si2–O4", "group": "O(Si)", "length_ang": 1.643, "bond_order": 0.68, "charge": -1.01, "hydrogen_bonds_accepted": 0, "angle_from_the_leaving_atom": 91}, {"atoms": "Si2–O11", "group": "OH₂", "length_ang": 1.963, "bond_order": 0.36, "charge": -0.7, "hydrogen_bonds_accepted": 0, "angle_from_the_leaving_atom": 179}], "other_changing_bonds": [{"atoms": "O6–H24", "length_ang": 1.192, "bond_order": 0.42}, {"atoms": "O9–H24", "length_ang": 1.222, "bond_order": 0.4}]}, "intermediate 2", "saddle 3", "the products' complex"], "barrier_at_25_C_kJ_per_mol": {"ωB97M-V": 88.1, "PBE0-D3(BJ)": 88.7, "r²SCAN-D4": 83.7, "LC-ωPBE-D3(BJ)": 87.8, "CCSD(T)": 95.6, "ωB97M-V in C-PCM": 91.4}}, "a_third_path": {"mechanism": "associative: the centre takes a new group, and the bond breaks afterwards", "points": ["the reactants' complex", "saddle 4", "intermediate 2", {"point": "saddle 5", "what": "Between the two ends of its descents, H26 moves from O10 to O11.", "unstable_mode_per_cm": "511i", "that_mode_mostly_changes": ["O11–H26", "O10–H26"], "free_energy_at_25_C_kJ_per_mol": {"ωB97M-V": 90.3, "PBE0-D3(BJ)": 87.8, "r²SCAN-D4": 83.8, "LC-ωPBE-D3(BJ)": 88.4, "CCSD(T)": 97.6, "ωB97M-V in C-PCM": 92.1}, "energy_without_thermal_terms_by_ωB97M-V_kJ_per_mol": 22.0, "note": "By ωB97M-V, with the thermal terms, it lies under a neighbouring minimum, and so is no barrier from that side.", "centre": "Si2", "centre's_charge": 1.89, "centre's_neighbours": [{"atoms": "Si2–O6", "group": "OH(Si), which leaves", "length_ang": 1.922, "bond_order": 0.38, "charge": -0.84, "hydrogen_bonds_accepted": 0}, {"atoms": "Si2–O1", "group": "OH", "length_ang": 1.66, "bond_order": 0.71, "charge": -0.87, "hydrogen_bonds_accepted": 1, "angle_from_the_leaving_atom": 89}, {"atoms": "Si2–O3", "group": "OH", "length_ang": 1.652, "bond_order": 0.74, "charge": -0.9, "hydrogen_bonds_accepted": 0, "angle_from_the_leaving_atom": 86}, {"atoms": "Si2–O4", "group": "O(Si)", "length_ang": 1.646, "bond_order": 0.68, "charge": -1.01, "hydrogen_bonds_accepted": 0, "angle_from_the_leaving_atom": 85}, {"atoms": "Si2–O10", "group": "OH", "length_ang": 1.791, "bond_order": 0.51, "charge": -0.77, "hydrogen_bonds_accepted": 1, "angle_from_the_leaving_atom": 179}], "other_changing_bonds": [{"atoms": "O10–H26", "length_ang": 1.207, "bond_order": 0.41}, {"atoms": "O11–H26", "length_ang": 1.206, "bond_order": 0.42}]}, {"point": "intermediate 3", "what": "an adduct", "molecules": "Si₃H₁₀O₅ + H₃O⁺ + 2 H₂O", "free_energy_at_25_C_kJ_per_mol": {"ωB97M-V": 95.4, "PBE0-D3(BJ)": 93.9, "r²SCAN-D4": 90.0, "LC-ωPBE-D3(BJ)": 95.0, "CCSD(T)": 102.8, "ωB97M-V in C-PCM": 98.4}, "energy_without_thermal_terms_by_ωB97M-V_kJ_per_mol": 20.2, "centre": "Si2", "centre's_charge": 1.89, "centre's_neighbours": [{"atoms": "Si2–O6", "group": "OH(Si), which leaves", "length_ang": 1.982, "bond_order": 0.34, "charge": -0.84, "hydrogen_bonds_accepted": 0}, {"atoms": "Si2–O1", "group": "OH", "length_ang": 1.664, "bond_order": 0.7, "charge": -0.87, "hydrogen_bonds_accepted": 1, "angle_from_the_leaving_atom": 87}, {"atoms": "Si2–O3", "group": "OH", "length_ang": 1.656, "bond_order": 0.74, "charge": -0.91, "hydrogen_bonds_accepted": 0, "angle_from_the_leaving_atom": 84}, {"atoms": "Si2–O4", "group": "O(Si)", "length_ang": 1.651, "bond_order": 0.67, "charge": -1.01, "hydrogen_bonds_accepted": 0, "angle_from_the_leaving_atom": 83}, {"atoms": "Si2–O10", "group": "OH", "length_ang": 1.745, "bond_order": 0.57, "charge": -0.83, "hydrogen_bonds_accepted": 1, "angle_from_the_leaving_atom": 179}]}, {"point": "saddle 6", "what": "Between the two ends of its descents, Si2–O6 breaks.", "unstable_mode_per_cm": "106i", "that_mode_mostly_changes": ["Si2–O6"], "free_energy_at_25_C_kJ_per_mol": {"ωB97M-V": 96.3, "PBE0-D3(BJ)": 96.4, "r²SCAN-D4": 92.5, "LC-ωPBE-D3(BJ)": 98.2, "CCSD(T)": 104.1, "ωB97M-V in C-PCM": 99.5}, "energy_without_thermal_terms_by_ωB97M-V_kJ_per_mol": 21.7, "centre": "Si2", "centre's_charge": 1.91, "centre's_neighbours": [{"atoms": "Si2–O6", "group": "OH(Si), which leaves", "length_ang": 2.193, "bond_order": 0.23, "charge": -0.86, "hydrogen_bonds_accepted": 0}, {"atoms": "Si2–O1", "group": "OH", "length_ang": 1.654, "bond_order": 0.72, "charge": -0.87, "hydrogen_bonds_accepted": 1, "angle_from_the_leaving_atom": 83}, {"atoms": "Si2–O3", "group": "OH", "length_ang": 1.646, "bond_order": 0.75, "charge": -0.9, "hydrogen_bonds_accepted": 0, "angle_from_the_leaving_atom": 81}, {"atoms": "Si2–O4", "group": "O(Si)", "length_ang": 1.638, "bond_order": 0.69, "charge": -1.01, "hydrogen_bonds_accepted": 0, "angle_from_the_leaving_atom": 81}, {"atoms": "Si2–O10", "group": "OH", "length_ang": 1.712, "bond_order": 0.61, "charge": -0.85, "hydrogen_bonds_accepted": 1, "angle_from_the_leaving_atom": 177}]}, "the products' complex"], "barrier_at_25_C_kJ_per_mol": {"ωB97M-V": 96.3, "PBE0-D3(BJ)": 96.4, "r²SCAN-D4": 92.5, "LC-ωPBE-D3(BJ)": 98.2, "CCSD(T)": 104.1, "ωB97M-V in C-PCM": 99.5}}, "net_reaction": {"about": "That bond's reaction with the neutral reagent, between separate molecules in the continuum with no explicit water, each at 1 mol/L but for water, which is pure. Against eight measured equilibria, ωB97M-V's net reactions are 28 kJ/mol (109%) too favourable for the four in which HF replaces a borate's OH, and 6 (47%) off on average for the rest.", "smiles": "O + O[Si](O)(O[SiH3])O[SiH3] >> O[SiH3] + O[Si](O)(O)O[SiH3]", "free_energy_at_25_C_kJ_per_mol": {"ωB97M-V": 6.2, "PBE0-D3(BJ)": 7.0, "r²SCAN-D4": 5.2, "LC-ωPBE-D3(BJ)": 8.9, "CCSD(T)": 8.4, "ωB97M-V in C-PCM": 6.6}, "energy_without_thermal_terms_by_ωB97M-V_kJ_per_mol": 19.2}, "other_saddles_or_held_points": {"about": "These are the structures' own B3LYP-D4 energies, with no thermal terms, above the reactants' complex. None is on the paths above.", "list": [{"between": ["the products' complex", "intermediate 1"], "is_a_saddle": true, "energy_kJ_per_mol": 95.3, "changing_bonds_ang": ["Si–O 2.38", "O–H 1.11", "O–H 1.33"]}]}, "starts_in_the_search": 9090, "series": ["Si–OSiH₃, with OH or OSiH₃ on the centre, in which what changes is the number of OSiH₃ groups on the centre", "Si(OSiH₃)–OSiH₃, with OH or F on the centre, in which what changes is the number of F groups on the centre", "Si(OSiH₃)(OH)₂–OSiH₃ with each etchant"], "structures_ang": {"the separate cluster": ["O -2.441 0.734 0.450", "Si -0.810 0.674 0.385", "O -0.113 2.071 0.872", "O -0.294 0.429 -1.129", "Si 0.935 0.482 -2.228", "O -0.396 -0.566 1.340", "Si 0.429 -1.984 1.510", "H -2.897 1.464 0.005", "H -0.295 2.407 1.763", "H 0.892 1.777 -2.947", "H 2.237 0.339 -1.533", "H 0.745 -0.633 -3.183", "H 1.373 -1.848 2.644", "H 1.174 -2.278 0.263", "H -0.540 -3.069 1.789"], "the reactants' complex": ["O -0.235 0.543 1.710", "Si 0.386 -0.676 0.848", "O -0.760 -1.692 0.253", "O 1.432 -1.488 1.770", "Si 2.663 -1.565 2.865", "O 1.151 -0.111 -0.485", "Si 2.128 -0.695 -1.703", "O 0.213 2.497 -1.173", "O -2.171 1.600 -1.404", "O -2.013 -0.855 -2.062", "O -2.739 1.492 1.157", "H -1.136 0.897 1.517", "H -1.316 -2.206 0.860", "H 3.876 -0.943 2.286", "H 2.273 -0.848 4.102", "H 2.915 -2.993 3.162", "H 1.371 -1.676 -2.513", "H 3.322 -1.339 -1.110", "H 2.517 0.469 -2.528", "H 0.640 2.775 -1.999", "H 0.687 1.687 -0.894", "H -2.099 0.614 -1.715", "H -1.218 1.989 -1.378", "H -2.477 1.577 -0.442", "H -1.568 -1.269 -1.287", "H -1.424 -1.015 -2.817", "H -3.455 0.887 1.414", "H -2.960 2.345 1.566"], "saddle 1": ["O 0.843 -0.681 0.887", "Si -0.181 -0.960 -0.413", "O -1.428 -2.012 -0.232", "O -0.372 0.336 -1.391", "Si 0.279 0.865 -2.812", "O 0.832 -1.923 -1.318", "Si 0.829 -3.347 -2.134", "O 1.257 1.611 1.882", "O -1.119 -0.087 3.541", "O -0.556 2.981 0.736", "O -1.536 0.312 0.882", "H 1.671 -1.187 0.840", "H -2.208 -1.675 0.231", "H 1.747 1.025 -2.680", "H -0.017 -0.088 -3.909", "H -0.340 2.176 -3.111", "H 2.120 -3.460 -2.854", "H -0.284 -3.393 -3.115", "H 0.692 -4.491 -1.197", "H 2.157 1.904 1.648", "H -0.279 0.351 3.754", "H 0.579 2.243 1.426", "H -1.767 0.328 4.132", "H 1.109 0.662 1.485", "H -0.314 3.361 -0.125", "H -0.934 3.712 1.253", "H -1.423 0.174 1.857", "H -1.356 1.261 0.735"], "intermediate 1": ["O 0.962 -0.527 0.834", "Si -0.222 -0.785 -0.355", "O -1.374 -1.955 -0.139", "O -0.425 0.434 -1.453", "Si 0.236 0.741 -2.933", "O 0.788 -1.761 -1.311", "Si 0.757 -3.235 -2.017", "O 1.394 1.665 1.956", "O -1.314 -0.314 3.358", "O -0.499 2.992 0.837", "O -1.349 0.354 0.803", "H 1.787 -1.005 0.650", "H -2.177 -1.704 0.339", "H 1.710 0.873 -2.840", "H -0.103 -0.324 -3.907", "H -0.340 2.025 -3.397", "H 1.987 -3.374 -2.836", "H -0.424 -3.393 -2.905", "H 0.734 -4.323 -1.005", "H 2.287 1.985 1.731", "H -0.531 0.053 3.798", "H 0.710 2.301 1.536", "H -2.066 0.015 3.876", "H 1.246 0.726 1.497", "H -0.285 3.429 -0.005", "H -0.969 3.654 1.371", "H -1.354 0.131 1.782", "H -1.166 1.320 0.734"], "saddle 2": ["O 0.648 2.192 -0.577", "Si 0.496 0.597 -0.166", "O 0.359 0.151 1.409", "O 0.730 -0.578 -1.293", "Si 1.796 -1.163 -2.405", "O -1.290 0.567 -0.500", "Si -2.045 -0.387 -1.666", "O 3.473 -1.370 1.276", "O -2.629 1.783 1.096", "O -2.063 -0.085 2.856", "O 2.396 0.663 0.087", "H -0.166 2.629 -0.864", "H -0.525 -0.010 1.799", "H 1.039 -2.063 -3.304", "H 2.875 -1.925 -1.731", "H 2.387 -0.051 -3.187", "H -3.476 -0.019 -1.568", "H -1.533 -0.059 -3.012", "H -1.878 -1.823 -1.365", "H 3.687 -2.036 0.602", "H -3.562 1.858 0.832", "H 2.839 -1.809 1.867", "H -2.585 1.151 1.873", "H -1.989 1.199 0.245", "H -1.932 0.115 3.797", "H -2.614 -0.885 2.836", "H 2.742 1.479 0.484", "H 2.818 -0.120 0.579"], "intermediate 2": ["O -1.010 0.292 1.628", "Si 0.004 0.387 0.333", "O 1.061 1.631 0.118", "O -0.122 -0.746 -0.850", "Si 0.385 -2.216 -1.392", "O -1.345 1.353 -0.659", "Si -2.046 0.839 -2.118", "O -2.106 3.575 0.322", "O 0.686 -2.613 2.618", "O 3.681 -0.699 0.428", "O 1.261 -0.470 1.300", "H -1.925 0.575 1.487", "H 0.792 2.330 -0.496", "H 1.851 -2.197 -1.618", "H 0.053 -3.265 -0.398", "H -0.320 -2.482 -2.665", "H -2.992 1.921 -2.465", "H -2.769 -0.429 -1.908", "H -1.005 0.713 -3.156", "H -1.655 2.254 -0.262", "H -1.364 4.199 0.392", "H -2.429 3.467 1.232", "H 0.155 -2.442 3.413", "H 0.135 -3.197 2.070", "H 3.664 -1.096 -0.458", "H 4.127 0.156 0.312", "H 1.019 -1.300 1.835", "H 2.215 -0.538 0.958"], "saddle 3": ["O 1.288 -0.428 0.329", "Si -0.163 0.336 0.575", "O -0.365 1.507 1.717", "O -1.352 0.072 -0.529", "Si -2.701 -0.841 -0.787", "O 0.427 1.727 -0.690", "Si -0.340 2.086 -2.159", "O 2.493 3.045 0.040", "O 1.995 -3.088 0.598", "O -0.653 -0.910 1.729", "O -0.423 -3.299 1.523", "H 1.847 -0.059 -0.371", "H -0.274 2.427 1.430", "H -2.350 -2.282 -0.798", "H -3.247 -0.445 -2.104", "H -3.703 -0.586 0.274", "H 0.468 3.188 -2.729", "H -0.301 0.912 -3.051", "H -1.721 2.543 -1.913", "H 3.249 2.918 -0.557", "H 1.870 -2.113 0.524", "H 2.345 4.004 0.058", "H 1.254 2.276 -0.429", "H 2.691 -3.212 1.263", "H -1.266 -0.655 2.435", "H -0.573 -2.102 1.622", "H 0.522 -3.384 1.168", "H -1.017 -3.635 0.831"], "the products' complex": ["O 1.344 -0.262 3.314", "Si 0.661 0.152 1.897", "O -0.957 0.269 2.179", "O 1.298 1.523 1.335", "Si 1.222 2.847 0.350", "O 0.470 0.134 -1.718", "Si 1.607 0.187 -2.926", "O -2.219 0.187 -1.631", "O 0.826 -0.961 0.713", "O -0.907 -3.052 0.493", "O -2.572 -1.011 0.540", "H 2.305 -0.207 3.429", "H -1.297 0.743 2.955", "H 2.181 2.680 -0.763", "H -0.153 3.005 -0.176", "H 1.594 4.032 1.157", "H 1.238 1.323 -3.799", "H 1.599 -1.070 -3.716", "H 2.959 0.389 -2.352", "H -1.232 0.237 -1.735", "H -2.526 1.107 -1.578", "H -2.456 -0.500 -0.380", "H 0.667 -0.341 -0.871", "H 0.287 -1.791 0.714", "H -0.815 -3.567 -0.326", "H -1.007 -3.707 1.204", "H -2.068 -0.472 1.222", "H -2.051 -1.872 0.470"], "saddle 4": ["O 0.277 2.382 -0.460", "Si 0.353 0.751 -0.218", "O 0.329 0.097 1.286", "O 0.668 -0.209 -1.513", "Si 1.558 -1.421 -2.181", "O -1.419 0.606 -0.511", "Si -2.142 -0.208 -1.796", "O 3.446 -1.092 1.226", "O -2.878 1.492 1.191", "O -1.988 -0.413 2.790", "O 2.275 0.955 0.124", "H 1.072 2.895 -0.254", "H -0.524 -0.154 1.698", "H 0.966 -1.731 -3.502", "H 1.512 -2.621 -1.312", "H 2.966 -0.988 -2.349", "H -3.594 -0.009 -1.589", "H -1.725 0.384 -3.084", "H -1.820 -1.650 -1.746", "H 4.027 -1.558 0.602", "H -2.660 0.868 1.942", "H 2.777 -1.748 1.479", "H -2.616 2.385 1.475", "H -2.139 1.099 0.300", "H -1.817 -0.286 3.737", "H -2.484 -1.245 2.726", "H 2.834 1.256 -0.612", "H 2.745 0.164 0.551"], "saddle 5": ["O 1.285 -0.302 0.280", "Si -0.198 0.421 0.465", "O -0.425 1.664 1.529", "O -1.378 0.075 -0.629", "Si -2.567 -1.010 -0.986", "O 0.333 1.773 -0.793", "Si -0.381 2.042 -2.309", "O 2.048 3.468 0.043", "O 2.237 -2.856 0.692", "O -0.654 -0.849 1.643", "O -0.212 -3.214 1.469", "H 1.859 0.093 -0.393", "H -0.582 1.420 2.452", "H -3.614 -0.985 0.064", "H -2.000 -2.377 -1.082", "H -3.146 -0.611 -2.288", "H 0.414 3.150 -2.884", "H -0.247 0.830 -3.138", "H -1.789 2.453 -2.154", "H 2.960 3.190 -0.146", "H 2.026 -1.899 0.577", "H 2.004 3.551 1.009", "H 1.029 2.452 -0.456", "H 2.893 -2.895 1.405", "H -1.459 -0.710 2.167", "H -0.459 -2.035 1.539", "H 0.759 -3.239 1.178", "H -0.734 -3.603 0.746"], "intermediate 3": ["O 1.285 -0.355 0.158", "Si -0.160 0.359 0.574", "O -0.225 1.529 1.744", "O -1.425 0.226 -0.478", "Si -2.615 -0.840 -0.886", "O 0.355 1.861 -0.613", "Si -0.514 2.352 -1.976", "O 2.230 3.393 0.264", "O 2.013 -2.975 0.021", "O -0.576 -0.986 1.605", "O -0.153 -3.404 1.204", "H 1.806 0.125 -0.502", "H -0.337 1.202 2.649", "H -3.570 -1.004 0.236", "H -2.031 -2.159 -1.231", "H -3.316 -0.278 -2.063", "H 0.258 3.499 -2.508", "H -0.547 1.263 -2.971", "H -1.873 2.796 -1.606", "H 3.107 3.128 -0.056", "H 1.877 -1.995 0.064", "H 2.289 3.336 1.232", "H 1.103 2.463 -0.270", "H 2.800 -3.160 0.558", "H -1.348 -0.868 2.178", "H -0.385 -2.382 1.379", "H 0.768 -3.363 0.705", "H -0.815 -3.762 0.586"], "saddle 6": ["O 1.299 -0.364 0.360", "Si -0.189 0.300 0.643", "O -0.334 1.674 1.537", "O -1.335 0.059 -0.501", "Si -2.478 -1.050 -0.934", "O 0.486 1.756 -0.852", "Si -0.286 2.002 -2.317", "O 2.099 3.579 0.128", "O 2.008 -2.995 0.484", "O -0.630 -0.876 1.808", "O -0.163 -3.355 1.637", "H 1.810 0.079 -0.334", "H -0.471 1.539 2.487", "H -3.546 -1.111 0.092", "H -1.859 -2.389 -1.081", "H -3.045 -0.611 -2.228", "H 0.481 3.058 -3.021", "H -0.250 0.750 -3.101", "H -1.680 2.458 -2.124", "H 2.577 4.086 -0.548", "H 1.890 -2.014 0.426", "H 1.615 4.245 0.641", "H 1.093 2.477 -0.500", "H 2.780 -3.141 1.054", "H -1.427 -0.699 2.330", "H -0.424 -2.352 1.725", "H 0.782 -3.325 1.149", "H -0.803 -3.779 1.038"]}, "run_times": ["search by a learned potential (OrbMol-v2) plus a model of solvation (28 atoms): 878 s on 32 vCPUs (AMD EPYC).", "convergence of saddles, with the descents to their ends, by B3LYP-D4 in C-PCM water, in PySCF, 7 runs (28 atoms): 411 to 1,170 s each on 8 vCPUs (AMD EPYC).", "relaxation of the lowest candidates by B3LYP-D4 in C-PCM water, in PySCF, 6 runs (28 atoms): 55 to 766 s each on 8 vCPUs (AMD EPYC, Intel Xeon).", "vibrations by B3LYP-D4 in C-PCM water, in PySCF, 11 runs (28 atoms): 426 to 844 s each on 32 vCPUs (AMD EPYC, Intel Xeon).", "def2-TZVPD single points in PySCF, in four functionals in SMD water, and in ωB97M-V also in C-PCM and a vacuum, 18 runs (3 to 28 atoms): 18 to 1,534 s each on 4 vCPUs (AMD EPYC, Intel Xeon).", "search by a learned potential (OrbMol-v2) plus a model of solvation, 3 runs (12 to 15 atoms): 74 to 310 s each on 16 vCPUs (AMD EPYC).", "relaxation of the lowest candidates by B3LYP-D4 in C-PCM water, in PySCF, 5 runs (3 to 15 atoms): 17 to 315 s each on 4 vCPUs (AMD EPYC, Intel Xeon).", "vibrations by B3LYP-D4 in C-PCM water, in PySCF (15 atoms): 145 s on 16 vCPUs (AMD EPYC).", "vibrations by B3LYP-D4 in C-PCM water, in PySCF, 4 runs (3 to 13 atoms): 7 to 177 s each on 4 vCPUs (AMD EPYC, Intel Xeon).", "search by a learned potential (OrbMol-v2) plus a model of solvation, 2 runs (3 to 6 atoms): 10 to 18 s each on 4 vCPUs (AMD EPYC)."]}